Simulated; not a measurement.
{"property": "formation energy and charge levels of a defect in a 2D semiconductor or insulator", "host": "monolayer PtS₂ (1T)", "formula": "PtS2", "defect": "a vacancy on a site of Pt beside a vacancy on a site of S", "symbol": "v_Pt–v_S", "series": ["Atoms on a site of Pt, beside a vacancy on a site of S, in monolayer PtS₂, with what is put in changing", "Monolayers with a vacancy on the site of a cation beside a vacancy on the site of an anion, with the host changing"], "method": "Plane-wave PAW DFT in our DFT code, on a free-standing monolayer that repeats only in its plane, with no symmetry and no vibrations. r²SCAN+rVV10 made 104 rough relaxations in a cell of 36 sites at one k-point, from different sites, remade bonds, random moves and net spins, and from the lowest neutral shapes among 120 relaxations in a learned potential. The search had no starts from the learned potential PET-MAD. In 3,051 other cases its starts gave a neutral form over 0.1 eV (4% of a typical gap) below the other first starts' in 1.0%, and such a form of another defect in 2.4%. That test covered only neutral states. r²SCAN+rVV10 relaxed the lowest few at each charge in the main cell of 75 sites at Γ, and HSE06, which has no dispersion here, relaxed the lowest few of those, and each charge's shape at the next. r²SCAN+rVV10 also tried HSE06's lowest. rev-vdW-DF2 relaxed only r²SCAN+rVV10's lowest, or failing that HSE06's. Each of these three functionals has its own lattice, which is held. Forces were brought under 0.025 eV/Å. The charges from −2 to +2 were tried. The screened hybrid is a single point on HSE06's structure. It is r²SCAN with a share of exact exchange that follows the sheet's calculated screening, from 7% at short range to 100% at long range. Spin–orbit coupling is only in the values that name it, which are single points with any moment along the normal. Each listed charge's lowest state in the main cell was tested by our DFT code's search for lower electronic states. A charged cell is corrected to a lone defect by our own form of the dielectric-slab correction (after Komsa and others, Phys. Rev. X 4, 031044), with r²SCAN+rVV10's static polarisabilities and the far atoms' potentials.", "lab_check_and_known_error": "This kind missed its lab check for levels, sites and ionisation energies, and passed it for the type of doping. The levels were measured by tunnelling in Mo and W dichalcogenides on substrates, while these sheets are free, and are themselves uncertain by 0.1 to 0.35 eV. With spin–orbit shifts added, HSE06's one-electron levels missed 21 measured depths by 0.30 eV on average (14% of the gap, against a mark of 10%), mostly by being shallower, and ordered 87% of clearly different pairs rightly. Its charge transition levels missed 12 by 0.29 eV (15%), the screened hybrid's by 0.27 (14%), and both ordered only 55% rightly. HSE06 had the measured type of doping in 24 of 26 cases, and the site, shape or spin in 10 of 14, some of them measured on thicker crystals, and two hosts' ionisation energies missed by 3% on average. Before doubtful measurements were set aside those were 25 of 29, 10 of 15 and, for three hosts, 6%. No formation energy was checked against a measurement. In r²SCAN+rVV10, and mostly in Mo and W dichalcogenides, a cell about twice as large moved formation energies and levels by 0.02 eV on average (under 1% of the mean energy or gap), though a shallow carrier's can move by 0.2. In that functional VASP repeated 49 formation energies to 0.02 eV on average (0.7% of their mean size), and 99 levels to under 0.01 eV (0.3% of the gap). In 59 cases from across this kind, a search with three times the starts found an HSE06 state that was over 0.1 eV lower (4% of a typical gap) at 10 of 195 charges, by up to 0.85 eV, though at none in a Mo or W dichalcogenide.", "definitions": "A defect counts as named while its guests stay near their sites and no other atom leaves its own by most of a bond. Other defects of the same atoms, such as swaps, weren't searched in full. Charge transition levels are thermodynamic, between the lowest shapes and spins found at each charge, and include the weakly screened energy of charging a sheet in vacuum. Of the band gaps, only the screened hybrid's and G₀W₀'s have that energy too, so a level just beyond another method's edge (a negative depth) can be inside a free sheet's gap. The screened hybrid's depths can be a few tenths of an eV too large, as its gap is mostly wider than G₀W₀'s and lacks spin–orbit coupling. A substrate or a dielectric would narrow the gap, and make donors and acceptors shallower. A carrier spreads over the cell if its mean weight on the outer half of the atoms is over 60% of that on all. A charge that is only such a carrier isn't counted, and a method that doesn't hold a charge has no value for its levels. A defect that is positive at mid-gap acts as a donor, and one that is negative as an acceptor, while a neutral one may still be a deep trap. There two charges are given where a level lies within 0.1 eV, and a neutral defect's spread carrier counts as given up. The screening length is 2π times the in-plane polarisability. One-electron levels are Kohn–Sham eigenvalues above that method's valence band, aligned by the far atoms with no charge correction. They're among the ten bands on either side of the last filled one, less those that spread over the cell. Without spin or spin–orbit coupling each holds two electrons. HSE06's solid reservoirs have r²SCAN+rVV10's cells, which are scaled to its own minimum unless they hold layers, chains or molecules. In a limit that is rich in one of the host's elements, the monolayer sets the other's, and no further compound is considered. A method in which the monolayer is unstable against its elements has no such limits. Heights count from the bent sheet, and nearest atoms are in Å from the defect's middle, with z along the normal. Moments are Hirshfeld's. A small v is a vacancy.", "notes": ["HSE06 suits metals poorly, so its formation energies that rest on metallic Pt are less sure, though the levels don't rest on that. In HSE06, r²SCAN+rVV10 and rev-vdW-DF2 that metal has a cohesion of about 4.9, 6.1 and 5.9 eV an atom.", "v_Pt–v_S(+2) has another spin within 0.05 eV in HSE06, so its spin is undecided.", "v_Pt–v_S(+2) has opposed moments in HSE06, which favours them, so it may be a broken-symmetry stand-in for the true spin state. Its largest moment is 0.7 μB there, and 0.5 in r²SCAN+rVV10.", "v_Pt–v_S(+2) fits the model of its charge poorly, so its correction is less sure.", "v_Pt–v_S(0) has opposed moments in HSE06, which favours them, so it may be a broken-symmetry stand-in for the true spin state. Its largest moment is 0.4 μB there, and 0.0 in r²SCAN+rVV10, where a search found a state only 19 meV lower, probably with moments.", "v_Pt–v_S(-1) is counted, in r²SCAN+rVV10 and the runs that start from it, with another shape. There: A site of Pt is empty, and around it S–S is 2.14 (×2), 3.06, 3.16, 3.39 (×2) and 3.58 (×2) Å, against 3.22 and 3.52 Å in the perfect sheet. A site of S is empty, and around it Pt–Pt is 3.46 Å, against 3.52 Å in the perfect sheet. The two sites are 2.39 Å apart. Of the host's atoms, these have drawn together: S–S from 3.22 to 2.14 Å (×2). The sheet bends by 0.2 Å across the cell.", "v_Pt–v_S(-2) is counted, in r²SCAN+rVV10 and the runs that start from it, with another shape. There: A site of Pt is empty, and around it S–S is 2.12, 3.32 (×2), 3.38 (×2), 3.47, 3.52 and 3.88 Å, against 3.22 and 3.52 Å in the perfect sheet. A site of S is empty, and around it Pt–Pt is 3.42 Å, against 3.52 Å in the perfect sheet. The two sites are 2.39 Å apart. Of the host's atoms, these have drawn together: S–S from 3.22 to 2.12 Å. Of the host's atoms, these have drawn apart: Pt–S from 2.39 to 2.88 Å.", "v_Pt–v_S(-2) fits the model of its charge poorly, so its correction is less sure.", "In the screened hybrid the charge +2 is stable over less than 0.15 eV, which is within the method's error.", "In the screened hybrid the charge -2 is stable over less than 0.15 eV, which is within the method's error."], "host_values": {"lattice_constants_Å": {"HSE06": [3.525], "r²SCAN+rVV10": [3.524], "rev-vdW-DF2": [3.551]}, "bonds_in_HSE06_Å": {"Pt–S": [2.38]}, "band_gap_eV": {"HSE06": 2.69, "screened hybrid": 3.16, "r²SCAN+rVV10": 2.06, "rev-vdW-DF2": 1.76, "r²SCAN+rVV10 with spin–orbit coupling": 2.02, "G₀W₀ from r²SCAN, on HSE06's structure": 3.03}, "valence_band_from_the_vacuum_eV": {"HSE06": -7.02, "screened hybrid": -7.26, "r²SCAN+rVV10": -6.68, "rev-vdW-DF2": -6.56, "r²SCAN+rVV10 with spin–orbit coupling": -6.6}, "static_screening_length_in_r²SCAN+rVV10_Å": 37.1, "carriers_trapped_by_the_perfect_sheet": {"about": "In the same cells and methods, the sheet with no defect was searched for a pair of holes or of electrons that traps itself, from joined atoms and broken bonds, and in HSE06 for a single carrier, from a few distortions. A positive depth means that they are lower trapped than in the band, and a negative one that the state is metastable. No barrier to trapping was calculated, and none of this was checked against a measurement.", "states": [{"carriers": "an electron", "structure_in_HSE06": "No bond is made or broken. The largest moment is 0.37 μB, on Pt.", "transition": "(0/-1)", "below_the_conduction_band_eV": {"HSE06": -0.29, "screened hybrid": 0.0}}, {"carriers": "a hole", "structure_in_HSE06": "No bond is made or broken. The largest moment is 0.27 μB, on S.", "transition": "(+1/0)", "above_the_valence_band_eV": {"HSE06": -0.38}}]}, "formation_energy_eV_per_formula_unit": {"HSE06": -1.43, "r²SCAN+rVV10": -1.1, "rev-vdW-DF2": -0.99}}, "formation_energy_when_neutral_eV": {"from fcc Pt and α-S": {"HSE06": 5.19, "r²SCAN+rVV10": 5.13, "rev-vdW-DF2": 4.64}, "Pt-rich": {"HSE06": 4.48, "r²SCAN+rVV10": 4.58, "rev-vdW-DF2": 4.14}, "S-rich": {"HSE06": 3.76, "r²SCAN+rVV10": 4.03, "rev-vdW-DF2": 3.65}}, "energy_to_part_it_into_its_two_neutral_defects_eV": {"HSE06": 1.26, "r²SCAN+rVV10": 1.04, "rev-vdW-DF2": 0.99}, "charge_with_the_Fermi_level_at_mid_gap": {"HSE06": "0", "screened hybrid": "0", "r²SCAN+rVV10": "0", "rev-vdW-DF2": "0"}, "charges_stable_within_the_gap": {"HSE06": [1, 0, -1], "screened hybrid": [2, 1, 0, -1, -2]}, "charge_transition_levels": [{"transition": "(+2/+1)", "from_the_vacuum_eV": {"HSE06": -7.27, "screened hybrid": -7.25, "r²SCAN+rVV10": -7.23, "rev-vdW-DF2": -7.22, "r²SCAN+rVV10 with spin–orbit coupling": -7.23}, "above_the_valence_band_eV": {"HSE06": -0.25, "screened hybrid": 0.01, "r²SCAN+rVV10": -0.55, "rev-vdW-DF2": -0.66, "r²SCAN+rVV10 with spin–orbit coupling": -0.63}, "below_the_conduction_band_eV": {"HSE06": 2.94, "screened hybrid": 3.15, "r²SCAN+rVV10": 2.61, "rev-vdW-DF2": 2.42, "r²SCAN+rVV10 with spin–orbit coupling": 2.64}, "notes_on_the_results": {"caution": ["In HSE06 the perfect sheet's own level for trapped holes is deeper than this one or within 0.2 eV of it, so in this step the defect holds them little better, if at all."]}}, {"transition": "(+1/0)", "from_the_vacuum_eV": {"HSE06": -6.43, "screened hybrid": -6.42, "r²SCAN+rVV10": -6.27, "rev-vdW-DF2": -6.28, "r²SCAN+rVV10 with spin–orbit coupling": -6.27}, "above_the_valence_band_eV": {"HSE06": 0.59, "screened hybrid": 0.84, "r²SCAN+rVV10": 0.41, "rev-vdW-DF2": 0.28, "r²SCAN+rVV10 with spin–orbit coupling": 0.33}, "below_the_conduction_band_eV": {"HSE06": 2.1, "screened hybrid": 2.32, "r²SCAN+rVV10": 1.66, "rev-vdW-DF2": 1.48, "r²SCAN+rVV10 with spin–orbit coupling": 1.69}}, {"transition": "(0/-1)", "caution": "Some of these results are doubtful; see the notes after them.", "from_the_vacuum_eV": {"HSE06": -5.01, "screened hybrid": -5.0, "r²SCAN+rVV10": -5.05, "rev-vdW-DF2": -5.03, "r²SCAN+rVV10 with spin–orbit coupling": -5.02}, "above_the_valence_band_eV": {"HSE06": 2.01, "screened hybrid": 2.26, "r²SCAN+rVV10": 1.63, "rev-vdW-DF2": 1.54, "r²SCAN+rVV10 with spin–orbit coupling": 1.58}, "below_the_conduction_band_eV": {"HSE06": 0.68, "screened hybrid": 0.9, "r²SCAN+rVV10": 0.43, "rev-vdW-DF2": 0.23, "r²SCAN+rVV10 with spin–orbit coupling": 0.44}, "notes_on_the_results": {"caution": ["At the charge -1, r²SCAN+rVV10 has another shape or spin than HSE06, and rev-vdW-DF2 starts from that."]}}, {"transition": "(-1/-2)", "caution": "Some of these results are doubtful; see the notes after them.", "from_the_vacuum_eV": {"HSE06": -4.18, "screened hybrid": -4.16, "r²SCAN+rVV10": -4.07, "rev-vdW-DF2": -4.13, "r²SCAN+rVV10 with spin–orbit coupling": -4.12}, "above_the_valence_band_eV": {"HSE06": 2.83, "screened hybrid": 3.11, "r²SCAN+rVV10": 2.61, "rev-vdW-DF2": 2.43, "r²SCAN+rVV10 with spin–orbit coupling": 2.48}, "below_the_conduction_band_eV": {"HSE06": -0.15, "screened hybrid": 0.06, "r²SCAN+rVV10": -0.55, "rev-vdW-DF2": -0.67, "r²SCAN+rVV10 with spin–orbit coupling": -0.46}, "notes_on_the_results": {"caution": ["In HSE06 and the screened hybrid the perfect sheet's own level for trapped electrons is deeper than this one or within 0.2 eV of it, so in this step the defect holds them little better, if at all. At the charge -1, r²SCAN+rVV10 has another shape or spin than HSE06, and rev-vdW-DF2 starts from that. At the charge -2, r²SCAN+rVV10 has another shape or spin than HSE06, and rev-vdW-DF2 starts from that."]}}], "agreement_of_the_methods": "HSE06, r²SCAN+rVV10 and rev-vdW-DF2 agree on the sign of the formation energy from the elements, and span 0.55 eV, or 11% of the largest. HSE06, screened hybrid, r²SCAN+rVV10 and rev-vdW-DF2 agree on its charge at mid-gap. From the vacuum, the 4 functionals' (+2/+1) levels span 0.05 eV, or 2% of HSE06's gap. From the vacuum, the 4 functionals' (+1/0) levels span 0.16 eV, or 6% of HSE06's gap. From the vacuum, the 4 functionals' (0/-1) levels span 0.05 eV, or 2% of HSE06's gap. From the vacuum, the 4 functionals' (-1/-2) levels span 0.11 eV, or 4% of HSE06's gap.", "states": [{"charge": 2, "method": "HSE06", "net_spin_μB": 0, "structure": "A site of Pt is empty, and around it S–S is 2.11 (×2), 3.10, 3.19, 3.39 (×2) and 3.52 (×2) Å, against 3.19 and 3.53 Å in the perfect sheet. A site of S is empty, and around it Pt–Pt is 3.51 Å, against 3.53 Å in the perfect sheet. The two sites are 2.38 Å apart. Of the host's atoms, these have drawn together: S–S from 3.19 to 2.11 Å (×2). The sheet bends by 0.2 Å across the cell.", "largest_moments_μB": ["S 0.72", "S -0.22", "Pt -0.20", "S -0.14", "Pt -0.12", "Pt 0.06", "Pt 0.06"], "one_electron_levels_in_the_gap_eV": {"HSE06": ["1.37: up, empty, 61% on S, 39% on Pt", "2.07: up, empty, 58% on S, 42% on Pt", "2.32: up, empty, 66% on S, 34% on Pt", "2.56: up, empty, 62% on S, 38% on Pt", "2.63: up, empty, 61% on S, 39% on Pt", "0.58: down, filled, 65% on S, 35% on Pt", "1.13: down, empty, 85% on S, 15% on Pt", "1.47: down, empty, 55% on S, 44% on Pt", "2.25: down, empty, 68% on S, 32% on Pt", "2.53: down, empty, 63% on S, 37% on Pt", "2.63: down, empty, 60% on S, 40% on Pt"], "r²SCAN+rVV10 with spin–orbit coupling": ["0.31: filled", "0.50: empty", "0.63: empty", "0.95: empty", "1.23: empty", "1.57: empty", "1.60: empty", "1.85 (×2): empty", "1.94 (×2): empty"]}, "charge_correction_eV": 3.16, "nearest_atoms": ["S 1.55 -0.33 -0.72", "S -1.55 -0.33 -0.73", "S -1.59 -1.74 0.84", "S 1.60 -1.75 0.84", "Pt 1.75 1.89 0.22", "Pt -1.76 1.90 0.21", "S 0.00 -3.35 -1.68", "S 0.00 2.84 -1.00", "Pt 1.74 -3.97 -0.24", "Pt -1.74 -3.97 -0.24", "S -1.78 3.97 1.29", "S 1.78 3.97 1.29", "S -3.62 0.94 1.36", "S 3.62 0.95 1.35", "Pt 3.67 -1.03 0.02", "Pt -3.67 -1.03 0.02"], "next_states_found": [{"higher_by_eV": {"HSE06": 0.01}, "net_spin_μB": 2, "structure": "A site of Pt is empty, and around it S–S is 2.11 (×2), 3.10, 3.19, 3.37 (×2) and 3.51 (×2) Å, against 3.19 and 3.53 Å in the perfect sheet. A site of S is empty, and around it Pt–Pt is 3.51 Å, against 3.53 Å in the perfect sheet. The two sites are 2.38 Å apart. Of the host's atoms, these have drawn together: S–S from 3.19 to 2.11 Å (×2). The sheet bends by 0.2 Å across the cell."}]}, {"charge": 1, "method": "HSE06", "net_spin_μB": 1, "structure": "A site of Pt is empty, and around it S–S is 2.10 (×2), 3.10, 3.17, 3.39 (×2) and 3.55 (×2) Å, against 3.19 and 3.53 Å in the perfect sheet. A site of S is empty, and around it Pt–Pt is 3.50 Å, against 3.53 Å in the perfect sheet. The two sites are 2.38 Å apart. Of the host's atoms, these have drawn together: S–S from 3.19 to 2.10 Å (×2). The sheet bends by 0.2 Å across the cell.", "largest_moments_μB": ["S 0.22", "Pt 0.20", "S 0.15", "Pt 0.14", "S 0.06"], "one_electron_levels_in_the_gap_eV": {"HSE06": ["0.49: up, filled, 70% on S, 30% on Pt", "0.66: up, filled, 79% on S, 21% on Pt", "1.44: up, empty, 55% on S, 45% on Pt", "2.32: up, empty, 68% on S, 32% on Pt", "0.66: down, filled, 85% on S, 15% on Pt", "1.36: down, empty, 61% on S, 39% on Pt", "2.07: down, empty, 57% on S, 43% on Pt", "2.38: down, empty, 67% on S, 33% on Pt"], "r²SCAN+rVV10 with spin–orbit coupling": ["0.24: filled", "0.42: filled", "0.52: filled", "0.73: empty", "1.02: empty", "1.31: empty", "1.60: empty", "1.65: empty", "1.90 (×2): empty"]}, "charge_correction_eV": 0.8, "nearest_atoms": ["S 1.55 -0.34 -0.75", "S -1.55 -0.34 -0.76", "S -1.59 -1.74 0.81", "S 1.59 -1.75 0.81", "Pt 1.75 1.89 0.19", "Pt -1.75 1.90 0.19", "S 0.00 2.84 -1.03", "S 0.00 -3.39 -1.69", "Pt 1.75 -3.97 -0.22", "Pt -1.75 -3.97 -0.22", "S -1.77 3.97 1.27", "S 1.77 3.97 1.26", "S 3.60 0.95 1.34", "S -3.60 0.94 1.34", "Pt 3.66 -1.03 0.01", "Pt -3.67 -1.03 0.01"], "next_states_found": [{"higher_by_eV": {"HSE06": 0.11}, "net_spin_μB": 1, "structure": "A site of Pt is empty, and around it S–S is 2.12 (×2), 3.09, 3.14, 3.16, 3.18, 3.46 and 3.61 Å, against 3.19 and 3.53 Å in the perfect sheet. A site of S is empty, and around it Pt–Pt is 3.56 Å, against 3.53 Å in the perfect sheet. The two sites are 2.38 Å apart. Of the host's atoms, these have drawn together: S–S from 3.19 to 2.12 Å (×2). The sheet bends by 0.2 Å across the cell."}, {"higher_by_eV": {"HSE06": 0.24}, "net_spin_μB": 3, "structure": "A site of Pt is empty, and around it S–S is 2.11 (×2), 3.11, 3.25, 3.36 (×2) and 3.49 (×2) Å, against 3.19 and 3.53 Å in the perfect sheet. A site of S is empty, and around it Pt–Pt is 3.56 Å, against 3.53 Å in the perfect sheet. The two sites are 2.38 Å apart. Of the host's atoms, these have drawn together: S–S from 3.19 to 2.11 Å (×2). The sheet bends by 0.2 Å across the cell."}]}, {"charge": 0, "method": "HSE06", "net_spin_μB": 0, "structure": "A site of Pt is empty, and around it S–S is 2.10 (×2), 3.11, 3.19, 3.38 (×2) and 3.55 (×2) Å, against 3.19 and 3.53 Å in the perfect sheet. A site of S is empty, and around it Pt–Pt is 3.51 Å, against 3.53 Å in the perfect sheet. The two sites are 2.38 Å apart. Of the host's atoms, these have drawn together: S–S from 3.19 to 2.10 Å (×2). The sheet bends by 0.2 Å across the cell.", "largest_moments_μB": ["S 0.37", "S -0.37", "Pt -0.34", "Pt 0.34", "S 0.06", "S -0.06"], "one_electron_levels_in_the_gap_eV": {"HSE06": ["0.49: up, filled, 68% on S, 32% on Pt", "0.64: up, filled, 81% on S, 19% on Pt", "2.06: up, empty, 59% on S, 41% on Pt", "2.43: up, empty, 65% on S, 35% on Pt", "0.49: down, filled, 68% on S, 32% on Pt", "0.64: down, filled, 81% on S, 19% on Pt", "2.06: down, empty, 59% on S, 41% on Pt", "2.43: down, empty, 65% on S, 35% on Pt"], "r²SCAN+rVV10 with spin–orbit coupling": ["0.56 (×2): filled", "0.71 (×2): filled", "1.31 (×2): empty", "1.66 (×2): empty"]}, "nearest_atoms": ["S 1.55 -0.32 -0.72", "S -1.55 -0.32 -0.72", "S -1.60 -1.74 0.83", "S 1.60 -1.75 0.83", "Pt -1.76 1.88 0.22", "Pt 1.76 1.87 0.22", "S 0.00 2.81 -0.97", "S 0.00 -3.38 -1.67", "Pt -1.75 -3.97 -0.20", "Pt 1.75 -3.97 -0.21", "S 1.79 3.98 1.26", "S -1.79 3.98 1.26", "S 3.64 0.95 1.33", "S -3.64 0.96 1.33", "Pt 3.67 -1.03 0.01", "Pt -3.67 -1.03 0.02"], "next_states_found": [{"higher_by_eV": {"HSE06": 0.1}, "net_spin_μB": 2, "structure": "A site of Pt is empty, and around it S–S is 2.10 (×2), 3.11, 3.22, 3.39 (×2) and 3.55 (×2) Å, against 3.19 and 3.53 Å in the perfect sheet. A site of S is empty, and around it Pt–Pt is 3.55 Å, against 3.53 Å in the perfect sheet. The two sites are 2.38 Å apart. Of the host's atoms, these have drawn together: S–S from 3.19 to 2.10 Å (×2). The sheet bends by 0.2 Å across the cell."}]}, {"charge": -1, "method": "HSE06", "net_spin_μB": 1, "structure": "A site of Pt is empty, and around it S–S is 2.10 (×2), 3.09, 3.22, 3.38 (×2) and 3.55 (×2) Å, against 3.19 and 3.53 Å in the perfect sheet. A site of S is empty, and around it Pt–Pt is 3.47 Å, against 3.53 Å in the perfect sheet. The two sites are 2.38 Å apart. Of the host's atoms, these have drawn together: S–S from 3.19 to 2.10 Å (×2). Of the host's atoms, these have drawn apart: Pt–S from 2.38 to 3.04 Å. The sheet bends by 0.2 Å across the cell.", "largest_moments_μB": ["Pt 0.37", "S 0.37", "Pt 0.06", "S 0.05"], "one_electron_levels_in_the_gap_eV": {"HSE06": ["0.11: up, filled, 74% on S, 26% on Pt", "0.20: up, filled, 72% on S, 28% on Pt", "0.52: up, filled, 75% on S, 25% on Pt", "0.65: up, filled, 72% on S, 28% on Pt", "1.09: up, filled, 68% on S, 32% on Pt", "2.36: up, empty, 68% on S, 32% on Pt", "0.12: down, filled, 73% on S, 27% on Pt", "0.27: down, filled, 69% on S, 31% on Pt", "0.56: down, filled, 84% on S, 16% on Pt", "1.12: down, filled, 71% on S, 29% on Pt", "2.08: down, empty, 59% on S, 41% on Pt", "2.48: down, empty, 63% on S, 37% on Pt"], "r²SCAN+rVV10 with spin–orbit coupling": ["0.10 (×2): filled", "0.16 (×2): filled", "0.55: filled", "0.61: filled", "0.69: filled", "0.96: filled", "1.09: filled", "1.56: empty", "1.68: empty", "1.75: empty"]}, "charge_correction_eV": 0.76, "nearest_atoms": ["S 1.52 -0.32 -0.64", "S -1.57 -0.32 -0.70", "S -1.61 -1.75 0.84", "S 1.61 -1.78 0.87", "Pt 1.69 1.81 0.29", "Pt -1.77 1.87 0.24", "S -0.01 2.78 -0.95", "S 0.01 -3.37 -1.65", "Pt -1.75 -3.97 -0.19", "Pt 1.75 -3.97 -0.18", "S -1.79 3.98 1.26", "S 1.83 3.96 1.20", "S 3.64 0.99 1.28", "S -3.66 0.95 1.35", "Pt 3.66 -1.02 0.01", "Pt -3.68 -1.03 0.03"], "next_states_found": [{"higher_by_eV": {"HSE06": 0.03}, "net_spin_μB": 1, "structure": "A site of Pt is empty, and around it S–S is 2.11 (×2), 3.09, 3.19, 3.38 (×2) and 3.57 (×2) Å, against 3.19 and 3.53 Å in the perfect sheet. A site of S is empty, and around it Pt–Pt is 3.47 Å, against 3.53 Å in the perfect sheet. The two sites are 2.38 Å apart. Of the host's atoms, these have drawn together: S–S from 3.19 to 2.11 Å (×2). The sheet bends by 0.2 Å across the cell."}, {"higher_by_eV": {"HSE06": 0.25}, "net_spin_μB": 1, "structure": "A site of Pt is empty, and around it S–S is 2.09, 2.75, 3.18, 3.28, 3.35, 3.40, 3.53 and 3.73 Å, against 3.19 and 3.53 Å in the perfect sheet. A site of S is empty, and around it Pt–Pt is 3.51 Å, against 3.53 Å in the perfect sheet. The two sites are 2.38 Å apart. Of the host's atoms, these have drawn together: S–S from 3.19 to 2.09 Å. The sheet bends by 0.1 Å across the cell."}]}, {"charge": -2, "method": "HSE06", "net_spin_μB": 0, "structure": "A site of Pt is empty, and around it S–S is 2.10 (×2), 3.07, 3.26, 3.39 (×2) and 3.55 (×2) Å, against 3.19 and 3.53 Å in the perfect sheet. A site of S is empty, and around it Pt–Pt is 3.44 Å, against 3.53 Å in the perfect sheet. The two sites are 2.38 Å apart. Of the host's atoms, these have drawn together: S–S from 3.19 to 2.10 Å (×2). Of the host's atoms, these have drawn apart: Pt–S from 2.38 to 3.12 Å (×2). The sheet bends by 0.2 Å across the cell.", "one_electron_levels_in_the_gap_eV": {"HSE06": ["0.09: filled, 63% on S, 37% on Pt", "0.25: filled, 71% on S, 29% on Pt", "0.52 (×2): filled, 72% on S, 28% on Pt", "1.00: filled, 74% on S, 26% on Pt", "1.19: filled, 66% on S, 34% on Pt", "2.38: empty, 67% on S, 33% on Pt"], "r²SCAN+rVV10 with spin–orbit coupling": ["0.11 (×2): filled", "0.18 (×2): filled", "0.58 (×2): filled", "0.89 (×2): filled", "1.00 (×2): filled", "1.11 (×2): filled", "1.63 (×2): empty", "1.93 (×2): empty"]}, "charge_correction_eV": 3.12, "nearest_atoms": ["S 1.54 -0.32 -0.60", "S -1.54 -0.32 -0.60", "S 1.63 -1.78 0.90", "S -1.63 -1.78 0.90", "Pt -1.72 1.80 0.34", "Pt 1.72 1.80 0.34", "S 0.00 2.73 -0.89", "S 0.00 -3.36 -1.62", "Pt 1.75 -3.97 -0.16", "Pt -1.75 -3.97 -0.16", "S -1.83 3.95 1.20", "S 1.83 3.95 1.20", "S 3.67 0.98 1.31", "S -3.67 0.98 1.31", "Pt 3.68 -1.02 0.04", "Pt -3.68 -1.02 0.04"], "next_states_found": [{"higher_by_eV": {"HSE06": 0.22}, "net_spin_μB": 0, "structure": "A site of Pt is empty, and around it S–S is 2.08, 3.31, 3.34 (×2), 3.45 (×2), 3.50 and 3.89 Å, against 3.19 and 3.53 Å in the perfect sheet. A site of S is empty, and around it Pt–Pt is 3.44 Å, against 3.53 Å in the perfect sheet. The two sites are 2.38 Å apart. Of the host's atoms, these have drawn together: S–S from 3.19 to 2.08 Å. Of the host's atoms, these have drawn apart: Pt–S from 2.38 to 3.06 Å."}, {"higher_by_eV": {"HSE06": 0.24}, "net_spin_μB": 0, "structure": "A site of Pt is empty, and around it S–S is 2.09, 2.74, 3.17, 3.32, 3.35, 3.40, 3.51 and 3.72 Å, against 3.19 and 3.53 Å in the perfect sheet. A site of S is empty, and around it Pt–Pt is 3.48 Å, against 3.53 Å in the perfect sheet. The two sites are 2.38 Å apart. Of the host's atoms, these have drawn together: S–S from 3.19 to 2.09 Å. Of the host's atoms, these have drawn apart: Pt–S from 2.38 to 3.12 Å. Its moments are opposed (a broken-symmetry state), so this isn't a true gap between multiplets."}]}], "lowest_neutral_shapes_of_the_search": [{"method": "r²SCAN+rVV10, roughly, in the small cell", "above_the_lowest_eV": 0.0, "net_spin_μB": 0, "structure": "A site of Pt is empty, and around it S–S is 2.14, 2.16, 3.08, 3.14, 3.40 (×2), 3.58 and 3.60 Å, against 3.22 and 3.52 Å in the perfect sheet. A site of S is empty, and around it Pt–Pt is 3.37 Å, against 3.52 Å in the perfect sheet. The two sites are 2.39 Å apart. Of the host's atoms, these have drawn together: S–S from 3.22 to 2.14 Å and S–S from 3.22 to 2.16 Å. The sheet bends by 0.2 Å across the cell."}, {"method": "r²SCAN+rVV10, roughly, in the small cell", "above_the_lowest_eV": 0.24, "net_spin_μB": 0, "structure": "A site of Pt is empty, and around it S–S is 2.11, 3.14, 3.23, 3.28, 3.32, 3.48, 3.50 and 3.59 Å, against 3.22 and 3.52 Å in the perfect sheet. A site of S is empty, and around it Pt–Pt is 3.58 Å, against 3.52 Å in the perfect sheet. The two sites are 2.39 Å apart. Of the host's atoms, these have drawn together: S–S from 3.22 to 2.11 Å. The sheet bends by 0.2 Å across the cell."}, {"method": "r²SCAN+rVV10, roughly, in the small cell", "above_the_lowest_eV": 0.34, "net_spin_μB": 2, "structure": "A site of Pt is empty, and around it S–S is 2.11, 3.23, 3.30, 3.35, 3.41, 3.48, 3.54 and 3.64 Å, against 3.22 and 3.52 Å in the perfect sheet. A site of S is empty, and around it Pt–Pt is 3.48 Å, against 3.52 Å in the perfect sheet. The two sites are 2.39 Å apart. Of the host's atoms, these have drawn together: S–S from 3.22 to 2.11 Å. The sheet bends by 0.2 Å across the cell."}, {"method": "r²SCAN+rVV10, roughly, in the small cell", "above_the_lowest_eV": 0.4, "net_spin_μB": 0, "structure": "A site of Pt is empty, and around it S–S is 2.13, 2.20, 3.08, 3.15 (×3), 3.45 and 3.59 Å, against 3.22 and 3.52 Å in the perfect sheet. A site of S is empty, and around it Pt–Pt is 3.48 Å, against 3.52 Å in the perfect sheet. The two sites are 2.39 Å apart. Of the host's atoms, these have drawn together: S–S from 3.22 to 2.13 Å and S–S from 3.22 to 2.20 Å. The sheet bends by 0.2 Å across the cell."}], "run_times": ["r²SCAN+rVV10 single point in our DFT code (36 atoms): 13 s on 4 vCPUs (AMD EPYC).", "r²SCAN+rVV10 rough relaxations of the search, up to eight in turn, in our DFT code, 22 runs (34 atoms): 75 to 760 s each on 4 vCPUs (AMD EPYC 9755).", "relaxations with a learned potential, and not DFT (34 atoms): 3 s on one shared H100.", "r²SCAN+rVV10 single point in our DFT code, 7 runs (73 to 75 atoms): 23 to 128 s each on 16 vCPUs (AMD EPYC, AMD EPYC 9755).", "r²SCAN+rVV10 relaxation in our DFT code, 25 runs (73 atoms): 68 to 308 s each on 16 vCPUs (AMD EPYC 9755, Intel Xeon 6975P-C).", "HSE06 single point in our DFT code (75 atoms): 12 s on one H200.", "HSE06 relaxation in our DFT code, 21 runs (73 atoms): 10 to 26 s each on one H100.", "HSE06 search for a lower electronic state in our DFT code, 6 runs (73 atoms): 19 to 25 s each on one H100.", "r²SCAN+rVV10 search for a lower electronic state in our DFT code, 7 runs (73 atoms): 150 to 801 s each on 16 vCPUs (AMD EPYC 9755, Intel Xeon 6975P-C).", "screened hybrid single point in our DFT code (75 atoms): 20 s on one H200.", "screened hybrid single point with a search for a lower electronic state in our DFT code, 5 runs (73 atoms): 31 to 75 s each on one H100.", "rev-vdW-DF2 single point in our DFT code (75 atoms): 12 s on 16 vCPUs (AMD EPYC).", "rev-vdW-DF2 relaxation with a search for a lower electronic state in our DFT code, 5 runs (73 atoms): 53 to 147 s each on 16 vCPUs (AMD EPYC 9755, Intel Xeon 6975P-C).", "r²SCAN+rVV10 spin–orbit single point in our DFT code (75 atoms): 12 s on one H200.", "r²SCAN+rVV10 spin–orbit single point with a search for a lower electronic state in our DFT code, 5 runs (73 atoms): 14 to 23 s each on one H100."]}